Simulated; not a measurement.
{"formula": "HfSiO4", "space_group": "I4_1/amd", "property": "vacancy", "of": {"defect": "Si vacancy", "charge": 0}, "method": {"name": "r²SCAN supercell, relaxed in a fixed cell", "program": "dft", "known_error": "In 25 pure metals the vacancy's energy was 0.3 eV from the measured one on average and up to 1.1 eV off, and five vacancies other than O's in compounds with a gap were 0.2 to 1.1 eV too low; no alloy or metallic compound was checked, and of magnetic compounds only two oxides, whose O vacancies were 0.3 and 0.9 eV too high."}, "notes": ["Those differ slightly, which adds to the error of any difference between the runs, and can by itself fail a check.", "It is in a supercell of 96 atoms that repeats every 11.1 Å.", "In the compound the chemical potential of Si is at most its element's, and wherever it is lower, the vacancy costs less by as much.", "Only the neutral defect was calculated, though in a crystal with a gap a charged one may cost less.", "The values leave out spin–orbit coupling.", "The remaining notes are on the crystal's structure and ground state.", "The gap in r²SCAN is typically 20 to 30% too narrow, by our tests."], "caution": "Some of these results are doubtful; see the notes after them.", "values": {"formation_energy_with_its_atom_put_in_its_element_eV": 13.75, "element_as": "Si (space group Fd-3m)", "change_of_net_moment_muB": 0.0}, "structure": {"origin_choice": 2, "cell": {"a": 6.582, "c": 5.971}, "sites": [["Hf", "4a", 0, 0.75, 0.125], ["Si", "4b", 0, 0.25, 0.375], ["O", "16h", 0, 0.0654, 0.1949]], "relaxed_in": "r²SCAN", "starting_structure": "a measured one from the Crystallography Open Database"}, "ground_state": {"method": "r²SCAN", "program": "dft", "energy_above_hull_meV_per_atom": 0, "magnetic_order": "none"}, "notes_on_the_results": {"notes": ["With no atom moved, it would take 18.37 eV in a run without spin, and perhaps far less with spin.", "Relaxing moves the nearest atoms: 4 O by between 0.74 Å inwards and 0.15 Å outwards. That counts only the distance from the site, and the whole move is up to 1.58 Å. The distances that shorten by 0.4 Å or more, to under 3.6 Å, are 1 O–O from 2.75 to 1.40 Å, 1 O–O from 2.43 to 1.50 Å, 1 Hf–O from 4.35 to 3.09 Å, 1 Hf–O from 4.24 to 3.29 Å, 1 O–Si from 3.53 to 2.73 Å, 1 O–O from 3.36 to 2.72 Å and 2 more, which may include new bonds.", "The crystal's gap in r²SCAN is 6.00 eV, and the vacancy leaves 4.0 electrons in it, about 0.5 eV above the valence band, and 2.0 electrons in it, about 1.2 eV above the valence band, and 2.0 empty states in it, about 4.2 eV above the valence band, and 2.0 empty states in it, about 5.3 eV above the valence band. Further empty levels lie down to about 0.2 eV under the conduction band.", "A learned potential (PET-OMat) gave DFT its first guess. It also pushed the atoms around this vacancy to look for other minima, and the lowest that it reached in that way led DFT to the form that counts. Such a search can miss a still lower one. Four further starting structures for DFT had a new bond or two between the vacancy's anions. Those gave no clearly lower form. Also relaxed: the same site from a starting structure with bonded anions, 0.31 eV higher (its largest move is O's 0.80 Å, its shortest new contact is O–O at 1.21 Å and its highest filled level lies about 0.5 eV above the valence band); the same site from a starting structure with bonded anions, 0.77 eV higher (its largest move is O's 0.56 Å, its shortest new contact is O–O at 1.32 Å and its highest filled level lies about 0.8 eV above the valence band); the same site from a starting structure with bonded anions, 1.66 eV higher (its largest move is O's 0.48 Å, its shortest new contact is O–O at 1.49 Å and its highest filled level lies about 1.9 eV above the valence band); the same site from the undistorted crystal, 1.83 eV higher; the same site from a starting structure with bonded anions, 3.01 eV higher."]}, "run_times": {"this_property": ["The learned potential PET-OMat, relaxations of a supercell with a vacancy (95 atoms, 1 defect position): 1.8 min on 16 vCPUs (AMD EPYC).", "r²SCAN relaxation in a fixed cell, 11 runs (2×2×2 k-mesh): from 44 s (95 atoms, 9 steps) to 1.9 min (95 atoms, spin-polarised, 8 steps) on 16 vCPUs (AMD EPYC), summing to 14 min.", "r²SCAN single point, 15 runs (95 atoms): from 36 s (2×2×2 k-mesh, spin-polarised) to 1.8 min (3×3×3 k-mesh) on 16 vCPUs (AMD EPYC), summing to 15 min.", "r²SCAN single point, 3 runs: from 4 s (12 atoms, 4×4×4 k-mesh) to 56 s (95 atoms, 2×2×2 k-mesh) on 4 vCPUs, summing to 68 s.", "r²SCAN single point, with its SCF unconverged (95 atoms, 2×2×2 k-mesh, spin-polarised): 13 min on 16 vCPUs (AMD EPYC).", "r²SCAN single point, 2 runs (95 atoms, 2×2×2 k-mesh, spin-polarised): 3.9 to 35 min each on 32 vCPUs (AMD EPYC).", "Together these used 33 vCPU-hours.", "Its runs, timed or not, include those on the perfect crystal, but not any shared ones behind its element's energy."]}}